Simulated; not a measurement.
{"formula": "YRh4ZnIn2", "space_group": "P4/mmm", "property": "surface energy and work function", "of": {"face": "(1 0 0)", "terminations": ["YRh2In, with Rh2ZnIn at 2.25 Å beneath it as cut", "Rh2ZnIn, with YRh2In at 2.25 Å beneath it as cut"]}, "method": {"name": "r²SCAN on a slab", "program": "dft", "known_error": "In our r²SCAN tests, work functions were 0.2 eV too low on average and up to 0.7 (37 faces of 16 crystals), and five elements' mean surface energies within 21% of measurement; compounds' are untested."}, "notes": ["The surface stress is rough: in our test on one face of a metal, it went from 0.8 to 1.9 N/m with the mesh and the thickness.", "The cut breaks 13.7 Rh–In (2.71 to 2.84 Å), 13.7 Rh–Rh (3.19 Å), 6.9 Rh–Zn (2.71 Å), 6.9 Y–In (3.19 Å), 6.9 Y–Rh (2.84 Å) and 6.9 Zn–In (3.19 Å) bonds per nm², for the two new faces together.", "The slab's two sides differ, so its energy and stress are their means, and any pair of numbers is in the order of the terminations.", "The slab is bare and stoichiometric. A learned potential (PET-OMat) chose its cut and starting positions, from which r²SCAN relaxed it, with its middle held. A reconstruction may have been missed, and no other thickness was tried."], "structure": {"cell": {"a": 4.506, "c": 6.458}, "sites": [["Y", "1a", 0, 0, 0], ["Rh", "4i", 0, 0.5, 0.2682], ["Zn", "1d", 0.5, 0.5, 0.5], ["In", "1b", 0, 0, 0.5], ["In", "1c", 0.5, 0.5, 0]], "relaxed_in": "r²SCAN", "starting_structure": "a calculated one from the Open Quantum Materials Database", "slab": {"atoms": 24, "thickness_A": 13.5, "surface_cell": {"a": 4.51, "b": 6.46, "gamma": 90.0}}}, "values": {"mean_surface_energy_J_per_m2": 1.51, "work_function_eV": [3.89, 4.49], "mean_tensile_surface_stress_averaged_over_directions_N_per_m": 2.7, "outer_atoms_move_out_from_slab_middle_A": [{"Y": 0.15, "Rh": -0.27, "In": 0.23}, {"Rh": -0.07, "Zn": -0.12, "In": 0.13}]}, "ground_state": {"method": "r²SCAN", "program": "dft", "energy_above_hull_meV_per_atom": 0, "magnetic_order": "none"}, "run_times": {"this_property": ["The learned potential PET-OMat, first guess at the structure, which DFT may not use (8 atoms): 10 s on 4 vCPUs (AMD EPYC).", "The learned potential PET-OMat, screening and relaxations of candidate slabs, 3 runs (at most 112 atoms): from 34 s (1 face) to 2.7 min (13 faces) on 16 vCPUs (AMD EPYC), summing to 4.0 min.", "r²SCAN relaxation in a fixed cell, 6 runs (cell with vacuum): from 26 s (24 atoms, 48 k-points, 4 steps) to 71 s (48 atoms, 20 k-points, 5 steps) on 16 vCPUs, summing to 4.2 min.", "r²SCAN single point, 8 runs: from 16 s (16 atoms, 891 k-points) to 2.5 min (48 atoms, 42 k-points, cell with vacuum) on 16 vCPUs, summing to 6.6 min.", "r²SCAN single point, 4 runs: from 32 s (8 atoms, 1,620 k-points) to 79 s (8 atoms, 1,512 k-points) on 4 vCPUs (Intel Xeon), summing to 3.1 min.", "Together these used 4.2 vCPU-hours.", "These runs were for 6 cuts of its faces together."]}}